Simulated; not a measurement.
{"formula": "La3LuZr4O14", "space_group": "R-3m", "property": "spin–orbit splittings at the band edges", "method": {"name": "r²SCAN with spin–orbit coupling", "program": "dft", "known_error": "In our tests on 11 semiconductors with no atom heavier than tellurium, r²SCAN's split-off energies were typically 5% under the measured ones (in Carrier and Wei, arXiv:cond-mat/0403409), while its gaps are usually too narrow, and its spin splittings have had only one test against measurement (Sakano et al., arXiv:1205.3005)."}, "notes": ["The bands, and so the gap, were made self-consistent with spin–orbit coupling, with no atom moved.", "The crystal has an inversion, which with time reversal keeps every level twofold, so no band's spins are split.", "r²SCAN puts lutetium's filled 4f level too high, so it may form the valence top here or mix into it, where a real crystal's doesn't.", "The remaining notes are on the crystal's structure and ground state.", "The gap in r²SCAN is typically 20 to 30% too narrow, by our tests."], "values": {"r²SCAN_gap_without_the_coupling_eV": 4.09, "r²SCAN_gap_with_the_coupling_eV": 4.07, "valence_top_at": "Γ", "conduction_bottom_at": "Γ", "valence_spin_splitting_meV": 0, "valence_spin_splitting_coefficient_α_eV_Å": 0, "conduction_spin_splitting_meV": 0, "conduction_spin_splitting_coefficient_α_eV_Å": 0}, "structure": {"cell": {"a": 7.581, "c": 18.541}, "sites": [["La", "9d", 0.5, 0, 0.5], ["Lu", "3a", 0, 0, 0], ["Zr", "3b", 0, 0, 0.5], ["Zr", "9e", 0.5, 0, 0], ["O", "6c", 0, 0, 0.1171], ["O", "18h", 0.1393, 0.8607, 0.4447], ["O", "18h", 0.1408, 0.8592, 0.6931]], "relaxed_in": "r²SCAN", "starting_structure": "a guess, made by putting other elements into another crystal's structure, and relaxing or resizing it with learned potentials"}, "ground_state": {"method": "r²SCAN", "program": "dft", "energy_above_hull_meV_per_atom": 31, "magnetic_order": "none"}, "notes_on_the_results": {"notes": ["Without the coupling, neither edge is a threefold level that lies clear of the other bands, so no split-off energy is given."]}, "run_times": {"this_property": ["r²SCAN+SOC single point with band energies (22 atoms, 3×3×3 k-mesh, with a search for the band edges over many further k-points): 9 s on 16 vCPUs (AMD EPYC)."]}}